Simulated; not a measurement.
{"title": "Dissociative adsorption, on bare Mo(110): RuO₄ dissociates at its bond to O", "sort": "dissociative adsorption", "process": "Steps of this sort occur in chemical vapour and atomic layer deposition. These molecules and this surface are one of many combinations that were calculated for comparison, and need not be a working process.", "equation": "RuO₄ → RuO₃* + O*", "notation": "A star marks what is bound to the surface.", "surface": "bare Mo(110)", "molecules": ["RuO₄, ruthenium tetroxide"], "series": [{"series": "on several surfaces: RuO₄ dissociates at its bond to O", "what_changes": "the surface", "here": "bare Mo(110)"}], "method": {"slab": "The slab was cut from the bulk crystal, with 4 atomic layers. The lowest 2 are held at the bulk's places. The cell has r²SCAN+rVV10's own lattice constants. For this record DFT relaxed all but the 32 held atoms of the slab's 64 (Mo₆₄), in a periodic cell of 10.89 by 10.89 Å at 109° (1.12 nm²) that is 25 Å high.", "dft": "Plane-wave PAW DFT in our DFT code, with a cutoff of 540 eV (around which the plane waves fade out), a 3×3 mesh of k-points centred on Γ, Gaussian smearing of 0.2 eV and a dipole correction. Each gas is one molecule in a box, at the same cutoff. Structures were converged on r²SCAN+rVV10's own forces, to 0.03 eV/Å unless a doubt says otherwise, by our optimiser, in which a learned potential only chooses the next point. Each energy is then a single point with a search for lower electronic states, magnetic ones included. The values in rev-vdW-DF2 and RPBE are such single points on r²SCAN+rVV10's structures, and not those methods' own minima or saddles. RPBE has no dispersion term, so can put a state that dispersion binds, as it does a large adsorbed molecule, far too high.", "search": "Paths were searched with the potential PET-MAD (PET-MAD-S 1.6, learned from r²SCAN without spin), with D3(BJ) added. From 6 choices of reacting atoms it relaxed 270 poses with the bonds half made, tried to climb from 35 of them to saddles, and drove the bonds from 20 other starts, and found 22 paths, repeats included. The choices were of these sorts: over one Mo atom; with the molecule's Ru brought to a Mo atom bonded to ten Mo, and its O to a Mo atom bonded to ten Mo; with only the ligand brought to a Mo atom bonded to ten Mo. A second learned potential made 160 further searches for saddles and relaxed 200 poses of the adsorbed gas. One of the lowest paths was then tried in DFT. A lower path, or another reaction altogether, may exist. Any barrier between the gas and the path's start wasn't searched for in DFT.", "zero_point_terms": "They are harmonic, from the vibrations of 6 atoms at and around the reacting bonds, with all the others held. Each is for r²SCAN+rVV10's own states, and needn't suit a method whose value is between others.", "warnings": "The optimiser's points go through the program's interface for dynamics, which can warn of a trajectory's energy whenever the search jumps to an unrelated structure. A real change of electronic state at a given structure shows against its single point, and is then listed as a doubt."}, "known_errors": ["This sort of step missed our check against measurements. Against 10 barriers from the gas to the dissociation of H₂, CH₄ and NH₃ on elemental metals, derived from experiments, r²SCAN+rVV10 was off by 0.34 eV on average (55% of their mean size), and too low in 9. Of 24 differences over 0.3 eV between those cases, r²SCAN+rVV10 had the right sign in 24, and was off by 0.26 eV (35%) on average. Most of the references are for a rigid face, where ours relaxes. That of H₂ on Ru is on the way in from the gas, where ours is a later saddle. No precursor was checked.", "In 97 random steps of this kind, searched with one potential, a second search with twice the tries found a path more than 0.1 eV lower, or one with no barrier, in 16, where barriers averaged 0.9 eV. Three slower ones hadn't ended, and neither search can find a mechanism that wasn't among its routes.", "On our structures, mostly of non-metals, VASP's single points repeated 133 of r²SCAN+rVV10's barriers to 0.008 eV on average (1% of their mean size), and 159 reaction energies to 0.012 eV (1%). A finer k-mesh moved such values by under 0.01 eV on average (under 1%), and by 0.17 eV at most.", "Energies are electronic ones, extrapolated to no smearing, with no zero-point, thermal or entropy terms and no spin–orbit coupling. They hold for this slab and coverage, and the slab's size wasn't varied for this case."], "doubts": ["Some of these results are doubtful; see the notes after them."], "reacting_bonds": {"site_and_mechanism": "with only the ligand brought to a Mo atom bonded to ten Mo", "bonds_to_break": ["Ru65–O67"], "pairs_that_the_search_drew_together": ["O67–Mo52"]}, "outcome": "No barrier was found along this path. DFT followed it downhill to the reacted state. It starts 0.37 eV below the reactants apart, with the gas's nearest atom 3.5 Å from one of the surface's.", "values": [{"quantity": "barrier from the path's start to its end", "definition": "No saddle was found, in r²SCAN+rVV10. The other methods didn't test that.", "eV": {"r²SCAN+rVV10": 0.0}}, {"quantity": "reaction energy, with further reactions", "definition": "The energy of the path's end less that of the reactants apart. It's negative where the step releases energy. The product is the minimum in which this path ends, and may not be the lowest. It isn't that of the equation as written, since other bonds have changed too (in the path's end, Mo50–O69, Mo51–Ru65, Mo51–O69, Mo58–O66, Mo62–Ru65, Mo62–O66, Mo62–O69, Mo63–Ru65 and 1 more formed, and Ru65–O69 lengthened by over a fifth, and Ru65–O66 parted).", "eV": {"r²SCAN+rVV10": -10.21, "rev-vdW-DF2": -9.25, "RPBE": -7.49}, "agreement": "The slab's 2 methods with dispersion agree on the sign, and span 0.96 eV, or 9% of r²SCAN+rVV10's value. RPBE, without dispersion, has the same sign as r²SCAN+rVV10.", "zero_point_term_to_add_eV": {"r²SCAN+rVV10": -0.03}}], "notes": ["DFT's first path had no barrier, and ended on the surface, before anything left, at -10.21 eV from the reactants apart in r²SCAN+rVV10. It then tried the proposed paths whose products the potential put lower. That gave a path whose saddles and end reach -11.11 eV, and whose last energy, with any further reactions, is -12.97 eV. It was less sound or not clearly better, so this record gives the first. The first's last energy is -10.21 eV."], "states": {"about": "All of these are r²SCAN+rVV10's, unless a key names another method. An atom's number is its place in the cell, and a bonded neighbour is any atom within about 1.3 times the sum of the covalent radii, which at a saddle can be a mere contact. Energies count from the surface before the step, with any arriving gas far away. Where a molecule has no bound empty level, its LUMO is a state of its box. A d band's centre is taken from 10 eV below the Fermi level to 5 eV above. The dipole is the whole cell's, and is positive where its positive end is on top.", "in_order": [{"state": "the surface before the step", "is": "a minimum", "bonded_neighbours_Å": {"Mo52": "10 Mo at 2.65 to 3.14"}, "bader_charges_e": {"Mo52": -0.07}, "work_function_eV": 4.74, "d_band_centres_from_the_fermi_level_eV": {"Mo52": -0.34}, "dipole_e_Å": 0.08}, {"state": "the arriving gas", "is": "a molecule of RuO₄", "lengths_Å": {"Ru65–O67": 1.68}, "bonded_neighbours_Å": {"Ru65": "O69 1.68, O66 1.68, O68 1.68, O67 1.68", "O67": "Ru65 1.68"}, "bader_charges_e": {"Ru65": 2.42, "O67": -0.61}, "homo_lumo_gap_eV": {"r²SCAN+rVV10": 3.5}}, {"state": "the path's start", "is": "no minimum, but the point from which DFT's free relaxation began, as the potential's search placed it", "energy_eV": -0.37, "lengths_Å": {"Ru65–O67": 1.71, "O67–Mo52": 3.52}}, {"state": "the path's end", "is": "a minimum", "energy_eV": -10.21, "lengths_Å": {"Ru65–O67": 3.84, "O67–Mo52": 2.09}, "bonded_neighbours_Å": {"Mo52": "O67 2.09, 10 Mo at 2.65 to 3.20", "Ru65": "O68 1.67, O69 2.10, O66 2.17, Mo63 2.49, Mo51 2.58, Mo62 3.20", "O67": "Mo64 2.01, Mo49 2.03, Mo52 2.09"}, "bader_charges_e": {"Mo52": 0.35, "Ru65": 0.82, "O67": -1.12, "sum over the atoms from the gas": -3.26}, "work_function_eV": 5.03, "dipole_e_Å": -0.13, "other_bonds_since_the_reactants": "Mo49–O67, Mo50–O69, Mo51–Ru65, Mo51–O69, Mo58–O66, Mo62–Ru65, Mo62–O66, Mo62–O69 and 3 more formed, and Ru65–O69 lengthened by over a fifth, and Ru65–O66 parted"}]}, "structures": {"about": "Positions in Å of the reacting groups and the atoms that hold them, with the vacuum along +z. The slab is periodic in its plane, so two bonded atoms may be printed a cell apart. The minima and saddles are r²SCAN+rVV10's.", "the path's start": "Mo49 3.63 5.14 12.59; Mo50 6.35 -2.57 12.59; Mo51 5.45 0.00 12.59; Mo52 4.54 2.56 12.62; Mo58 0.91 -2.57 12.59; Mo62 3.63 -2.57 12.59; Mo63 2.72 -0.01 12.59; Mo64 1.81 2.56 12.59; Ru65 4.10 1.93 17.74; O66 3.31 0.46 18.04; O67 3.95 2.32 16.08; O68 3.40 3.14 18.68; O69 5.73 1.78 18.13", "the path's end": "Mo49 3.63 5.14 12.66; Mo50 6.42 -2.62 12.63; Mo51 5.50 0.00 12.68; Mo52 4.58 2.50 12.67; Mo58 0.95 -2.50 12.67; Mo62 3.68 -2.61 12.67; Mo63 2.53 0.11 12.60; Mo64 1.78 2.59 12.68; Ru65 3.88 -0.14 14.68; O66 2.44 -1.57 13.93; O67 3.17 3.53 13.81; O68 3.93 1.02 15.88; O69 5.09 -1.69 13.93"}, "notes_on_the_results": {"doubts": ["Off the path, the search met a minimum at -11.08 eV in r²SCAN+rVV10, in which bonds have already changed (Mo49–Ru65, Mo49–O66, Mo51–O68, Mo52–Ru65, Mo52–O66, Mo52–O68, Mo53–Ru65, Mo53–O69 and 5 more formed, and Ru65–O66, Ru65–O67, Ru65–O68 and Ru65–O69 parted). So there may be an easier way, and no value counts from it.", "By the path's end, Mo50–O69, Mo51–Ru65, Mo51–O69, Mo58–O66, Mo62–Ru65, Mo62–O66, Mo62–O69, Mo63–Ru65 and 1 more formed, and Ru65–O69 lengthened by over a fifth, and Ru65–O66 parted too. The equation doesn't show that, and the energies include it."]}, "run_times": ["search for the step's paths with the learned potential PET-MAD and D3(BJ) (69 atoms): 1,590 s on 16 vCPUs (AMD EPYC).", "first guesses at the step's saddles with the learned potential PET-MAD and D3(BJ) (69 atoms): 265 s on 16 vCPUs (AMD EPYC).", "searches for saddles and their ends with a learned potential, and not DFT, 3 runs (69 atoms): 23 to 86 s each on one shared H100.", "turning groups about their bonds, with no energies: 2 s on 4 vCPUs (AMD EPYC).", "relaxations with a learned potential, and not DFT, 2 runs (69 atoms): 24 to 52 s each on one shared H100.", "checks of the proposed structures with the learned potential PET-MAD and D3(BJ), 2 runs (69 atoms): 17 to 94 s each on 8 vCPUs (AMD EPYC).", "r²SCAN+rVV10 relaxation in our DFT code, with the learned potential PET-MAD choosing the steps, 16 runs (64 to 69 atoms): 118 to 1,413 s each on 16 vCPUs (AMD EPYC).", "r²SCAN+rVV10 single point in our DFT code, with a search for lower electronic states, 24 runs (64 to 69 atoms): 310 to 1,108 s each on 16 vCPUs (AMD EPYC, Intel Xeon).", "r²SCAN+rVV10 relaxation of a molecule in our DFT code, with the learned potential PET-MAD choosing the steps (5 atoms): 27 s on 8 vCPUs (AMD EPYC).", "r²SCAN+rVV10 single point of a molecule in our DFT code, with a search for lower electronic states (5 atoms): 46 s on 8 vCPUs (AMD EPYC).", "r²SCAN+rVV10 search for saddles and their ends in our DFT code, with the learned potential PET-MAD choosing the steps, 3 runs (69 atoms): 3,703 to 7,539 s each on 16 vCPUs (AMD EPYC).", "search for the lowest product with the learned potential PET-MAD and D3(BJ) (69 atoms): 289 s on 16 vCPUs (AMD EPYC).", "rev-vdW-DF2 single point of a molecule in our DFT code, with a search for lower electronic states (5 atoms): 16 s on 8 vCPUs (AMD EPYC).", "RPBE single point of a molecule in our DFT code, with a search for lower electronic states (5 atoms): 10 s on 8 vCPUs (AMD EPYC).", "rev-vdW-DF2 single point in our DFT code, with a search for lower electronic states, 2 runs (64 atoms): 577 to 755 s each on 16 vCPUs (Intel Xeon).", "RPBE single point in our DFT code, with a search for lower electronic states, 2 runs (64 atoms): 371 to 610 s each on 16 vCPUs (AMD EPYC, Intel Xeon).", "rev-vdW-DF2 single points on 2 structures in our DFT code, with a search for lower electronic states (69 atoms): 720 s on 16 vCPUs (AMD EPYC).", "RPBE single points on 2 structures in our DFT code, with a search for lower electronic states (69 atoms): 863 s on 16 vCPUs (AMD EPYC).", "r²SCAN+rVV10 force constants by finite differences in our DFT code, 7 runs (64 to 69 atoms): 221 to 4,155 s each on 16 vCPUs (AMD EPYC).", "r²SCAN+rVV10 force constants by finite differences in our DFT code (5 atoms): 113 s on 8 vCPUs (AMD EPYC).", "rev-vdW-DF2 single points on 3 structures in our DFT code, with a search for lower electronic states (69 atoms): 927 s on 16 vCPUs (AMD EPYC).", "RPBE single points on 3 structures in our DFT code, with a search for lower electronic states (69 atoms): 1,103 s on 16 vCPUs (AMD EPYC)."]}